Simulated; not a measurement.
{"formula": "TmTiO3Cl", "space_group": "C2/m", "property": "Bader charges", "method": {"name": "r²SCAN, with Bader's analysis of the density", "program": "our DFT code", "known_error": "In our tests on ten compounds of lanthanides with 4f in the core, our DFT code's charge on the lanthanide was 0.03 to 0.08 e higher than VASP's, and no other element's differed by more."}, "notes": ["Sites are numbered by element in the order of the structure's list, and are given only where an element's atoms differ by 0.05 e or more.", "A Bader charge is not an oxidation state: in a salt it's usually smaller, and in an alloy it also counts how the atoms share the space.", "Our own script averages the atoms' charges, and gives any maximum of the density on a bond between two like atoms of a non-metal or metalloid to those atoms.", "The remaining notes are on the crystal's structure and ground state.", "Tm is calculated as trivalent, with its 4f electrons held in the core, so their moment and levels are left out. Its PAW file is pslibrary's, regenerated with an added f projector that was set by agreement with VASP.", "Tm's empty 4f level may really lie below the conduction band, and narrow the gap.", "The gap in r²SCAN is usually too narrow, unless a real 4f level lies inside it."], "values": {"mean_charges_e": {"Tm": 2.21, "Ti": 2.34, "O": -1.26, "Cl": -0.77}, "charges_of_unlike_sites_e": {"O1": -1.28, "O2": -1.27, "O3": -1.23}, "mean_basin_volumes_Å3": {"Tm": 12.8, "Ti": 7.0, "O": 13.5, "Cl": 26.5}}, "structure": {"cell": {"a": 9.768, "b": 3.846, "c": 9.646, "beta": 106.69}, "sites": [["Tm", "4i", 0.2241, 0, 0.204], ["Ti", "4i", 0.3822, 0, 0.5726], ["O", "4i", 0.1688, 0, 0.4328], ["O", "4i", 0.3485, 0, 0.7529], ["O", "4i", 0.4217, 0, 0.3736], ["Cl", "4i", 0.1136, 0, 0.9053]], "relaxed_in": "r²SCAN", "starting_structure": "a calculated one from the Materials Project"}, "ground_state": {"method": "r²SCAN", "program": "our DFT code", "energy_above_hull_meV_per_atom": 0, "magnetic_order_without_4f_moments": "none"}, "run_times": {"this_property": ["Our DFT code, r²SCAN single point with Bader charges (12 atoms, 240 k-points): 22 s on 4 vCPUs (Intel Xeon)."]}}